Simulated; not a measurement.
{"formula": "CdBrCl2", "space_group": "P-1", "property": "spin–orbit splittings at the band edges", "method": {"name": "r²SCAN with spin–orbit coupling", "program": "dft", "known_error": "In our tests on 11 semiconductors with no atom heavier than tellurium, r²SCAN's split-off energies were typically 5% under the measured ones (in Carrier and Wei, arXiv:cond-mat/0403409), while its gaps are usually too narrow, and its spin splittings have had only one test against measurement (Sakano et al., arXiv:1205.3005)."}, "notes": ["The bands, and so the gap, were made self-consistent with spin–orbit coupling, with no atom moved.", "The crystal has an inversion, which with time reversal keeps every level twofold, so no band's spins are split.", "Coordinates of k are in the reciprocal axes of the conventional cell.", "The remaining notes are on the crystal's structure and ground state.", "The gap of a halide in r²SCAN+rVV10 is typically 25 to 35% too narrow, by our tests."], "structure": {"cell": {"a": 3.859, "b": 6.587, "c": 9.318, "alpha": 96.08, "beta": 80.22, "gamma": 90.06}, "sites": [["Cd", "2i", 0.2501, 0.2501, 0.498], ["Br", "2i", 0.0769, 0.6656, 0.9868], ["Cl", "2i", 0.1859, 0.9427, 0.6591], ["Cl", "2i", 0.3143, 0.5628, 0.3442]], "relaxed_in": "r²SCAN+rVV10", "starting_structure": "a calculated one from the Alexandria database"}, "values": {"r²SCAN_gap_without_the_coupling_eV": 1.69, "r²SCAN_gap_with_the_coupling_eV": 1.64, "valence_top_at": "zone-boundary point k = (0, 0.5, −0.5)", "conduction_bottom_at": "zone-boundary point k = (0, 0.5, 0)", "valence_spin_splitting_meV": 0, "valence_spin_splitting_coefficient_α_eV_Å": 0, "conduction_spin_splitting_meV": 0, "conduction_spin_splitting_coefficient_α_eV_Å": 0}, "ground_state": {"method": "r²SCAN+rVV10", "program": "dft", "energy_above_hull_meV_per_atom": 49, "magnetic_order": "none"}, "notes_on_the_results": {"notes": ["Without the coupling, neither edge is a threefold level that lies clear of the other bands, so no split-off energy is given."]}, "run_times": {"this_property": ["r²SCAN single point (8 atoms, 48 k-points): 7 s on 4 vCPUs (Intel Xeon).", "r²SCAN single point (8 atoms, 180 k-points): 4 s on 16 vCPUs (AMD EPYC).", "r²SCAN single point with band energies (8 atoms, 48 k-points, bands at 153 k-points): 4 s on 16 vCPUs (AMD EPYC).", "r²SCAN single point with band energies (8 atoms, 48 k-points, bands at 59 k-points): 14 s on 4 vCPUs (Intel Xeon).", "r²SCAN+SOC single point with band energies (8 atoms, 48 k-points, with a search for the band edges over many further k-points): 13 s on 16 vCPUs (Intel Xeon).", "Together these used 7.0 vCPU-minutes."]}}